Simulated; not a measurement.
{"formula": "SnO2", "space_group": "Pa-3", "property": "point defect", "of": {"defect": "interstitial O"}, "method": {"name": "r²SCAN supercell at one k-point, searched from several starting structures in PBEsol, corrected for its size, and set against HSE06's band edges", "program": "VASP 6.6.1, with our DFT code for the band edges and the permittivity, and pydefect 0.10.1 for the correction"}, "notes": ["O₂ is taken as no richer than at 1000 K and 1 bar, and all else is at 0 K.", "Each charge's spin was chosen at a k-point that splits degenerate levels, and in PBEsol unless another came close there, so a higher one may be the true one. Only the nearest neighbours are listed, so longer bonds may be left out. HSE06 often makes so wide a gap too narrow, by a few tenths of an eV or, in the widest, by over 2 eV, so levels may lie further from one edge or both than is given, and one just inside the true gap may be missed. The edges' error also passes into the formation energies of charged states, and of those with a shallow or localised carrier.", "The remaining notes are on the crystal's structure and ground state.", "The gap of an oxide of Zn, Cd, In or tetravalent Sn in r²SCAN is often half the real one."], "caution": "Some of these results are doubtful; see the notes after them.", "values": {"host_band_gap_eV": 2.57, "stable_charges": null, "transition_levels": [{"charges": "+2/+1", "above_valence_band_eV": null, "below_conduction_band_eV": null}, {"charges": "+1/0", "above_valence_band_eV": 1.32, "below_conduction_band_eV": 1.25}], "formation_energy_with_fermi_level_at_valence_band_top_eV": {"+2": null, "+1": 3.09, "0": 4.41, "-1": 7.88, "-2": 10.4}, "formation_energy_with_fermi_level_in_mid_gap_eV": 4.37, "growth_for_these_energies": {"favours_the_defect": "most", "chemical_potentials_from_elements_at_0_K_eV": {"O": -1.1}, "in_equilibrium_with": ["O₂ gas at 1000 K and 1 bar"]}, "opposite_growth": {"chemical_potentials_from_elements_at_0_K_eV": {"O": -2.49}, "in_equilibrium_with": ["solid Sn₃O₄ (structure by analogy)"], "adds_to_formation_energy_eV": 1.39}, "unpaired_electrons": {"+2": 2, "+1": 1, "0": 0}, "capture_of_a_carrier": {"charge_before": 0, "captures": "hole", "zero_phonon_line_eV": 1.32, "relaxation_energy_eV": null, "mean_phonon_energy_meV": null, "huang_rhys_factor": null, "classical_barrier_to_nonradiative_capture_eV": null, "emission_peak_if_radiative_eV": null, "emission_width_at_300_K_eV": null}}, "structure": {"cell": {"a": 5.101}, "sites": [["Sn", "4a", 0, 0, 0], ["O", "8c", 0.3397, 0.3397, 0.3397]], "relaxed_in": "r²SCAN", "starting_structure": "a calculated one from the Materials Project"}, "ground_state": {"method": "r²SCAN", "program": "our DFT code", "energy_above_hull_meV_per_atom": 99, "magnetic_order": "none"}, "notes_on_the_results": {"notes": ["Charges from +2 to −2 were calculated, in a supercell of 96 atoms whose images lie 10.2 Å apart. There, at one mean-value k-point, away from Γ, VASP relaxed 15 defect structures with PBEsol, and then, with r²SCAN, the best at each charge that the defect held. A relaxation stops, often at its first step in the second functional, once it is predicted to gain under 4 meV more in the first or 8 meV in the second, and that gain is counted. One that runs out of steps may have up to 50 meV left. The size correction (after Kumagai and Oba) uses a static permittivity of 21.", "Aligned by the mean electrostatic potential, HSE06's valence-band top lies 0.85 eV below r²SCAN's, and its conduction-band bottom 0.09 eV above r²SCAN's, whose gap is 1.62 eV with the supercell's settings. These values leave out spin–orbit coupling, which hardly changes the ground state's gap. Unless it is said below, a deep level stays put while those edges move, so its depth changes by that edge's shift.", "No negative state was found to be stable in the gap (though the crossing (0/−2) lies only 0.43 eV inside the conduction band).", "At a charge of 0, it has 1 O at 1.47 Å. At a charge of +1, with one unpaired electron and 70% of the atoms' spin on two O, it has 1 O at 1.38 Å. At a charge of +2, with two unpaired electrons and 51% of the atoms' spin on two O, it has 1 O at 1.33 Å.", "From its element at 0 K, whatever else that would form, it costs 1.10 eV less.", "At a charge of 0 the defect can capture a hole from the valence-band top, which frees 1.32 eV. The energy that the atoms then give to phonons is uncertain, since before they move the captured carrier may lie partly in a band, so it isn't given, and nor is what follows from it. Any error in HSE06's gap passes into these energies. The hole is taken from its band's edge, though by this method it first traps itself in this crystal, by 0.64 eV, which would lower the zero-phonon line by as much.", "This method gives each carrier all of its band edge's move from r²SCAN to HSE06, or none of it, though a carrier may really take a part. Carriers that several atoms near the defect share are given none, which may leave the calculated state too low at a charge of +2 and +1. So the energy at a charge of +2 turns on that, and isn't settled. That leaves the list of stable charges and the level (+2/+1) unsettled.", "These numbers aren't settled, and are only for information. The charges that came out stable are +2, +1 and 0. With the Fermi level at the valence-band top, the formation energy came out at 2.06 eV at a charge of +2. Counted from the valence-band top, the runs put the level (+2/+1) at 1.03 eV.", "The remaining notes are on the crystal's structure and ground state.", "The crystal lies 99 meV per atom above another structure of this formula, one from the Materials Project in space group P4_2/mnm."], "on_the_method": {"known_error": "This sort of defect wasn't checked systematically, but donors' levels deeper than 0.1 eV were 0.4 eV from measured ones on average, and anion vacancies' 0.6 eV; formation energies were 0.5 eV off for Schottky and Frenkel pairs, nearly all in halides, and a like calculation of neutral oxygen vacancies was 0.8 eV off."}}, "run_times": {"this_property": ["Our DFT code, r²SCAN single point (12 atoms, 5×5×5 k-mesh): 7 s on 4 vCPUs (Intel Xeon).", "Our DFT code, HSE06 single point with band energies (12 atoms, 5×5×5 k-mesh, bands at 1 k-point): 22 s on 16 vCPUs (Intel Xeon).", "Our DFT code, r²SCAN single point with band energies (12 atoms, 128 k-points, bands at 4 k-points): 6 s on 4 vCPUs (Intel Xeon).", "Our DFT code, r²SCAN DFPT Γ-point phonons, permittivity and Born charges with their ground state (12 atoms, 108 k-points, further k-points of its own for the field's response): 27 s on 16 vCPUs (AMD EPYC).", "pydefect, finite-size charge corrections, 17 runs: 2 to 3 s each on 4 vCPUs, summing to 38 s.", "Its runs, timed or not, include those on the perfect crystal, and any on an element, but not those behind its hull of competing phases."]}}